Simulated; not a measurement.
{"formula": "GaTa4Se8", "space_group": "F-43m", "property": "Raman spectrum", "method": {"name": "harmonic modes at Γ, from force constants by perturbation theory in r²SCAN", "program": "The DFT code, with our own scripts for the modes and their symmetries", "known_error": "In our tests on 8 metals, half of 23 measured Raman lines were met within 2.1%, but three were 13 to 15% off; none of those crystals had an imaginary mode at Γ."}, "notes": ["Only a few kinds of bond are examined in naming a mode's motion, so it may also stretch others.", "The lines' areas aren't calculated.", "A negative frequency is an imaginary one.", "The k-points can move a metal's low modes far: in our tests a denser mesh raised one by half in one metal, and made a large imaginary one real in another.", "The values leave out spin–orbit coupling."], "caution": "Some of these results are doubtful; see the notes after them.", "values": {"lines_allowed_by_symmetry": 12, "strongest_line_cm-1": null, "strongest_line_percent_of_area": null, "strongest_line_efficiency_1e-9_per_cm_per_sr": null, "total_efficiency_1e-9_per_cm_per_sr": null, "lines": [{"frequency_cm-1": -86, "symmetry": "T2", "kinetic_energy_and_motion": "Ta 70%, Se 28%"}, {"frequency_cm-1": 75, "symmetry": "E", "kinetic_energy_and_motion": "Ta 73%, Se 27%"}, {"frequency_cm-1": 115, "symmetry": "T2", "kinetic_energy_and_motion": "Se 50%, Ga 37%"}, {"frequency_cm-1": 158, "symmetry": "E", "kinetic_energy_and_motion": "Se 98%"}, {"frequency_cm-1": 178, "symmetry": "A1", "kinetic_energy_and_motion": "Ta 86%"}, {"frequency_cm-1": 178, "symmetry": "T2", "kinetic_energy_and_motion": "Se 83%; stretches Ta–Se"}, {"frequency_cm-1": 198, "symmetry": "T2", "kinetic_energy_and_motion": "Se 73%, Ta 27%"}, {"frequency_cm-1": 210, "symmetry": "E", "kinetic_energy_and_motion": "Se 76%, Ta 24%; stretches Ta–Se"}, {"frequency_cm-1": 220, "symmetry": "A1", "kinetic_energy_and_motion": "Se 98%"}, {"frequency_cm-1": 233, "symmetry": "T2", "kinetic_energy_and_motion": "Ga 52%, Se 48%; stretches Ga–Se"}, {"frequency_cm-1": 271, "symmetry": "A1", "kinetic_energy_and_motion": "Se 88%; stretches Ta–Se"}, {"frequency_cm-1": 278, "symmetry": "T2", "kinetic_energy_and_motion": "Se 74%, Ta 25%; stretches Ta–Se"}], "optical_modes_by_where_symmetry_allows_them": {"Raman": "3A1 + 3E", "Raman and infrared": "6T2", "neither Raman nor infrared": "3T1"}}, "structure": {"cell": {"a": 10.442}, "sites": [["Ga", "4a", 0, 0, 0], ["Ta", "16e", 0.3979, 0.3979, 0.3979], ["Se", "16e", 0.1348, 0.1348, 0.1348], ["Se", "16e", 0.6352, 0.6352, 0.6352]], "relaxed_in": "r²SCAN", "starting_structure": "a measured one from the Crystallography Open Database"}, "ground_state": {"method": "r²SCAN", "program": "dft", "energy_above_hull_meV_per_atom": 2, "magnetic_order": "none"}, "notes_on_the_results": {"notes": ["In r²SCAN the crystal has no gap, so any laser would be in resonance.", "An imaginary frequency means that in r²SCAN the crystal would distort along that vibration. Moving the atoms along the vibration at 86i cm⁻¹ would lower the space group to R3m or Imm2, or further, depending on how its components are combined.", "Its harmonic spectrum, by frozen waves, has a mode of 89i cm⁻¹ at L, so the crystal may distort at 0 K, and all of this is for the undistorted structure.", "The remaining notes are on the crystal's structure and ground state.", "The ground state's Fermi level lies about 0.3 eV above a gap of about 0.4 eV, with 1 electron between them for every 13 atoms."]}, "run_times": {"this_property": ["r²SCAN DFPT Γ-point phonons with their ground state (13 atoms, 7×7×7 k-mesh): 17 min on 16 vCPUs (Intel Xeon)."]}}